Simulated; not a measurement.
{"formula": "Rb3BeF5", "space_group": "I4/mcm", "property": "refractive index and optical absorption", "method": {"name": "r²SCAN by independent particles, moved to HSE06's gap, without excitons, local fields, phonons or spin–orbit coupling", "program": "dft", "known_error": "In our tests on 54 crystals with direct gaps over 1.2 eV, it missed the refractive index measured below the gap by 3% on average, while Abbe numbers were about a quarter too high, and absorption near the edge was often only half the measured."}, "notes": ["The onsets rest on HSE06's gap, which is too narrow in such halides, and leave out excitons, which lower a real edge and so take back part of that error. In our tests on five, that gap lay from 1.5 eV under the measured edge of absorption to 0.3 above it.", "The remaining notes are on the crystal's structure and ground state.", "The gap of a halide in r²SCAN is typically 25 to 35% too narrow, by our tests."], "values": {"refractive_index_at_long_wavelengths": 1.43, "electronic_permittivity": 2.04, "refractive_index_at_589_nm": 1.43, "refractive_index_at_589_nm_by_polarisation": {"across c": 1.43, "along c": 1.44}, "birefringence_at_long_wavelengths": 0.001, "birefringence_at_589_nm": 0.001, "abbe_number": 110, "onset_of_direct_absorption_at_1_per_μm_eV": 8.39, "onset_above_band_gap_eV": 0.19, "onset_of_direct_absorption_at_10_per_μm_eV": 10.1, "direct_absorption_at_589_nm_per_μm": 0, "efficiency_of_an_ideal_solar_cell_0.5_μm_thick_by_direct_absorption_percent": 0.0}, "structure": {"cell": {"a": 7.455, "c": 11.179}, "sites": [["Rb", "4a", 0, 0, 0.25], ["Rb", "8h", 0.1794, 0.6794, 0], ["Be", "4b", 0, 0.5, 0.25], ["F", "4c", 0, 0, 0], ["F", "16l", 0.1196, 0.6196, 0.3316]], "relaxed_in": "r²SCAN", "starting_structure": "a calculated one from the Alexandria database"}, "ground_state": {"method": "r²SCAN", "program": "dft", "energy_above_hull_meV_per_atom": 0, "magnetic_order": "none"}, "notes_on_the_results": {"notes": ["Every transition is moved up by 1.24 eV, which makes the least direct gap 8.20 eV, as in HSE06. That is also its band gap.", "The transition across r²SCAN's least direct gap, at Γ, is allowed: its Kane energy 2|p|²/m is 1.07 eV, as a mean over polarisations (1.0 across c and 1.2 along c). That is summed over the 3 transitions within about 0.03 eV of the lowest.", "The polarisations' onsets lie close together: their spread, from where one reaches 1 per μm to where all do, is 0.02 eV.", "Up to 15 eV, the mean ε₂, smoothed by 0.1 eV, has a peak of 2.0 at 12.1 eV."]}, "run_times": {"this_property": ["HSE06 single point with band energies (18 atoms, 16 k-points, bands at 2 k-points): 16 s on 16 vCPUs (AMD EPYC).", "r²SCAN single point with independent-particle optics (18 atoms, 75 k-points, 136 bands, k·p interpolation between the k-points): 87 s on 4 vCPUs (Intel Xeon).", "r²SCAN single point with independent-particle optics (18 atoms, 75 k-points, 1 k-point for the optics, 46 empty bands): 25 s on 4 vCPUs (Intel Xeon).", "Together these used 12 vCPU-minutes."]}}